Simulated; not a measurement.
{"formula": "TiTa2W8", "space_group": "C2/m", "property": "Bader charges", "method": {"name": "r²SCAN, with Bader's analysis of the density", "program": "our DFT code", "known_error": "In our tests on over 100 crystals, our DFT code's and VASP's mean charges of an element differed by 0.01 e in the median, and by about 0.3 e at most, in perchlorates, where our DFT code's match a calculation with all the electrons."}, "notes": ["Sites are numbered by element in the order of the structure's list, and are given only where an element's atoms differ by 0.05 e or more.", "A Bader charge is not an oxidation state: in a salt it's usually smaller, and in an alloy it also counts how the atoms share the space.", "Our own script averages the atoms' charges, and gives any maximum of the density on a bond between two like atoms of a non-metal or metalloid to those atoms.", "Electrons between the atoms, as in an electride, count as an atom's unless the density has a maximum there.", "The values leave out spin–orbit coupling."], "values": {"mean_charges_e": {"Ti": 1.25, "Ta": 0.62, "W": -0.31}, "charges_of_unlike_sites_e": {"W1": -0.25, "W2": -0.26, "W3": -0.45, "W4": -0.28}, "mean_basin_volumes_Å3": {"Ti": 9.6, "Ta": 14.7, "W": 17.4}}, "structure": {"cell": {"a": 16.256, "b": 3.178, "c": 7.155, "beta": 105.61}, "sites": [["Ti", "2a", 0, 0, 0], ["Ta", "4i", 0.2728, 0, 0.3587], ["W", "4i", 0.0889, 0, 0.4503], ["W", "4i", 0.1796, 0, 0.9126], ["W", "4i", 0.3645, 0, 0.8195], ["W", "4i", 0.4541, 0, 0.2759]], "relaxed_in": "r²SCAN", "starting_structure": "a calculated one from the Alexandria database"}, "ground_state": {"method": "r²SCAN", "program": "our DFT code", "energy_above_hull_meV_per_atom": 32, "magnetic_order": "none"}, "run_times": {"this_property": ["Our DFT code, r²SCAN single point with Bader charges (11 atoms, 560 k-points): 23 s on 16 vCPUs (AMD EPYC)."]}}